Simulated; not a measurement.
{"material": "amorphous Si₇₅Al₁₆Ge₉ oxide", "family": "silicate glasses and oxynitrides", "design": {"base": "Si", "second": "Ge", "second_percent": 9, "third": "Al", "third_percent": 16, "fourth": null, "fourth_percent": 0, "nitrogen": 0}, "nominal_atomic_percent": {"Al": 5.48, "Ge": 3.08, "O": 65.75, "Si": 25.68}, "method": "One cell of this glass, which learned potentials quenched from the melt and DFT then relaxed. One cell's values scatter about the glass's. Springs kept the hot anions from pairing. So fast a quench leaves more disorder than a real glass has, and the composition may really crystallise or unmix. VASP then calculated the cells in r²SCAN+rVV10 at one k-point, without spin. A cell counts as relaxed if no force is over 0.15 eV/Å. A learned potential proposes how the ions follow a strain or a field, and directions in which it slides are pinned. That can leave one cell's modulus a fifth too high. The moduli are Voigt's averages, an upper bound. Neighbours are counted within 1.32 times the cation's usual distance to its three nearest anions, and their means are over the cations. The mean bond length averages each kind of bond's median. The formation energy is from the elements' crystals and molecules, whose runs had their own cutoff and k-meshes, with no correction. The electrons' responses are plain r²SCAN's. The spectrum is of independent electrons on a finer mesh, with the empty bands raised by HSE06's shift. Tauc's line is fitted where α is 30,000 to 200,000 per cm, and no gap is given where it ends well below the cells' lowest transitions. The index is at 633 nm, from ε∞ in a finite field, with that spectrum's dispersion.", "check_against_measurements": {"summary": "Against measurements on dense films and bulk glasses of oxides and oxynitrides, this method's mean error, and its root-mean-square error in a change, were: density 1% low and 5% (45 cases); Young's modulus 18% low and 21% (29 cases); index 1% high and 3% (34 cases); dielectric constant κ 3% low and 37% (76 cases); Tauc gap 13% low and 23% (31 cases, and 1 with no value). Over amorphous materials of all sorts, they were 1% high and 2% for 50 bond lengths, and 1% high and 13% for 53 coordination numbers. No formation energy or thermal conductivity was compared.", "properties": {"density": {"bar": "met", "least_change_taken_as_resolved": "12%"}, "Young's modulus": {"bar": "missed, with an error in a change of 21% (23% among films), against a bar of 11% and 64% for predicting no change", "least_change_taken_as_resolved": "26%"}, "refractive index": {"bar": "missed, with an error in a change of 4.1% among films, against a bar of 3.5% and 19% for predicting no change", "least_change_taken_as_resolved": "7%"}, "dielectric constant κ": {"bar": "missed, with an error in a change of 37% (45% among films), against a bar of 15% and 90% for predicting no change", "least_change_taken_as_resolved": "57%"}, "Tauc gap": {"bar": "missed, with an error in a change of 23%, against a bar of 9% and 39% for predicting no change", "least_change_taken_as_resolved": "26%"}, "mean bond length": {"bar": "missed, with an error in a change of 2.7% among films, against a bar of 2% and 22% for predicting no change", "least_change_taken_as_resolved": "4%"}, "mean coordination number": {"bar": "missed, with an error in a change of 13% (15% among films), against a bar of 10% and 69% for predicting no change", "least_change_taken_as_resolved": "17%"}}}, "atoms_in_the_cell": {"Al": 6, "Ge": 3, "O": 67, "Si": 26}, "density_g_per_cm3": 2.312, "youngs_modulus_gpa": 58.451, "mean_coordination": 3.971, "mean_bond_length_angstrom": 1.647, "formation_energy_ev_per_atom": -2.86, "static_dielectric_constant": 4.152, "refractive_index": 1.478, "tauc_gap_ev": 6.247, "bulk_modulus_gpa": 32.873, "shear_modulus_gpa": 24.28, "electronic_dielectric_constant": 2.159, "hse06_gap_between_levels_at_gamma_ev": 4.483, "failures": [], "structure_from_the_learned_potential": {"cubic_cell_side_angstrom": 11.637, "positions_angstrom": {"Al": [[4.782, 1.65, 10.74], [11.249, 3.608, 11.627], [0.159, 4.719, 8.695], [7.828, 9.867, 7.426], [7.226, 11.052, 10.599], [3.3, 0.494, 5.228]], "Ge": [[10.561, 10.49, 2.766], [9.453, 0.149, 9.415], [9.58, 3.243, 8.717]], "O": [[8.036, 0.831, 1.896], [11.347, 9.902, 4.171], [10.922, 3.499, 9.896], [11.321, 8.338, 10.846], [4.462, 10.946, 5.007], [3.9, 2.031, 5.593], [7.73, 5.327, 4.63], [11.256, 7.412, 1.632], [3.61, 7.903, 5.04], [10.702, 0.583, 2.972], [1.48, 1.03, 10.716], [10.47, 2.179, 0.972], [6.003, 8.897, 4.467], [5.593, 3.824, 4.598], [6.868, 9.393, 10.959], [11.554, 10.827, 6.691], [1.279, 3.378, 0.229], [6.516, 10.147, 1.737], [1.754, 11.237, 8.46], [8.035, 3.955, 6.822], [8.707, 6.587, 1.483], [7.146, 5.284, 11.373], [1.707, 11.607, 4.96], [8.006, 10.859, 8.85], [5.683, 7.132, 6.43], [10.307, 4.456, 7.746], [8.819, 0.217, 10.999], [5.226, 7.737, 9.022], [3.64, 4.57, 6.21], [10.908, 10.917, 9.259], [1.826, 8.703, 0.782], [5.634, 3.216, 10.551], [5.618, 3.254, 7.276], [10.45, 5.417, 3.033], [6.024, 0.511, 10.964], [11.538, 3.019, 3.233], [9.305, 9.164, 6.779], [7.796, 3.59, 9.281], [8.96, 3.162, 2.757], [3.161, 8.409, 7.618], [7.563, 8.028, 7.966], [9.966, 7.436, 8.742], [2.963, 7.887, 10.275], [1.534, 4.198, 7.815], [0.525, 8.829, 8.432], [6.646, 5.011, 2.261], [1.866, 6.467, 6.426], [9.947, 4.067, 5.111], [9.5, 1.568, 8.355], [11.262, 10.012, 1.261], [6.344, 7.46, 1.108], [6.555, 5.585, 8.317], [8.092, 2.903, 0.205], [1.452, 9.025, 5.717], [1.35, 1.296, 1.714], [4.444, 9.05, 0.559], [5.392, 6.38, 3.964], [3.424, 5.94, 8.469], [2.864, 10.471, 10.687], [10.557, 5.087, 0.44], [3.614, 1.943, 0.395], [6.598, 10.482, 6.463], [6.878, 11.368, 3.99], [8.882, 10.107, 2.78], [3.779, 1.037, 9.416], [0.5, 6.263, 9.368], [9.142, 6.437, 6.411]], "Si": [[8.794, 2.177, 1.463], [6.332, 5.083, 3.858], [6.062, 9.004, 0.652], [8.801, 4.974, 5.792], [3.618, 7.496, 8.877], [4.679, 3.384, 5.892], [11.559, 1.724, 2.266], [5.977, 10.45, 4.987], [2.034, 1.946, 0.326], [7.567, 11.037, 2.567], [10.258, 6.143, 1.599], [0.706, 10.396, 5.338], [6.843, 4.076, 7.891], [10.209, 3.915, 3.53], [11.449, 7.704, 9.373], [9.15, 7.698, 7.398], [2.592, 5.243, 7.242], [0.38, 10.434, 8.186], [5.177, 7.61, 4.957], [2.514, 0.151, 9.797], [6.202, 7.108, 7.937], [2.497, 7.949, 6.205], [7.064, 3.742, 10.914], [3.05, 9.057, 11.409], [0.214, 8.599, 0.711], [7.2, 6.106, 1.159]]}}, "structure_relaxed_by_dft": {"cubic_cell_side_angstrom": 11.615, "positions_angstrom": {"Al": [[4.778, 1.648, 10.705], [11.224, 3.601, 11.6], [0.172, 4.699, 8.69], [7.814, 9.847, 7.416], [7.23, 11.03, 10.576], [3.273, 0.495, 5.221]], "Ge": [[10.521, 10.471, 2.766], [9.451, 0.158, 9.399], [9.558, 3.247, 8.671]], "O": [[8.017, 0.831, 1.902], [11.323, 9.859, 4.152], [10.891, 3.488, 9.874], [11.3, 8.331, 10.826], [4.428, 10.919, 5.017], [3.878, 2.028, 5.58], [7.73, 5.291, 4.64], [11.242, 7.41, 1.637], [3.598, 7.871, 5.029], [10.677, 0.584, 2.981], [1.469, 1.024, 10.665], [10.448, 2.172, 0.966], [5.989, 8.882, 4.464], [5.591, 3.804, 4.583], [6.871, 9.374, 10.944], [11.512, 10.812, 6.669], [1.274, 3.36, 0.22], [6.486, 10.14, 1.735], [1.767, 11.204, 8.413], [8.046, 3.931, 6.842], [8.7, 6.594, 1.472], [7.144, 5.289, 11.342], [1.685, 11.591, 4.924], [8.005, 10.837, 8.84], [5.668, 7.111, 6.424], [10.308, 4.47, 7.722], [8.816, 0.225, 10.989], [5.215, 7.723, 9.02], [3.65, 4.58, 6.196], [10.908, 10.905, 9.249], [1.812, 8.732, 0.783], [5.615, 3.22, 10.531], [5.61, 3.241, 7.258], [10.427, 5.415, 3.043], [6.026, 0.517, 10.916], [11.538, 3.019, 3.21], [9.292, 9.152, 6.768], [7.779, 3.582, 9.278], [8.954, 3.156, 2.764], [3.157, 8.393, 7.604], [7.549, 8.019, 7.955], [9.934, 7.425, 8.747], [2.935, 7.88, 10.256], [1.541, 4.166, 7.808], [0.516, 8.806, 8.403], [6.666, 4.992, 2.254], [1.845, 6.452, 6.427], [9.954, 4.039, 5.118], [9.468, 1.566, 8.32], [11.204, 10.01, 1.247], [6.329, 7.449, 1.117], [6.555, 5.573, 8.303], [8.073, 2.906, 0.213], [1.446, 9.018, 5.719], [1.338, 1.266, 1.687], [4.434, 9.035, 0.549], [5.407, 6.362, 3.955], [3.416, 5.925, 8.459], [2.879, 10.466, 10.649], [10.549, 5.079, 0.453], [3.605, 1.913, 0.382], [6.577, 10.462, 6.467], [6.841, 11.358, 3.995], [8.843, 10.088, 2.797], [3.776, 1.055, 9.374], [0.506, 6.248, 9.351], [9.128, 6.424, 6.405]], "Si": [[8.777, 2.175, 1.468], [6.34, 5.059, 3.85], [6.05, 8.988, 0.652], [8.81, 4.95, 5.8], [3.607, 7.481, 8.868], [4.671, 3.378, 5.875], [11.538, 1.713, 2.256], [5.948, 10.432, 4.994], [2.023, 1.926, 0.309], [7.532, 11.024, 2.575], [10.245, 6.141, 1.607], [0.693, 10.376, 5.32], [6.827, 4.059, 7.888], [10.208, 3.907, 3.533], [11.427, 7.688, 9.358], [9.136, 7.684, 7.391], [2.586, 5.224, 7.23], [0.381, 10.413, 8.157], [5.167, 7.586, 4.947], [2.516, 0.155, 9.748], [6.191, 7.095, 7.929], [2.486, 7.93, 6.193], [7.048, 3.742, 10.899], [3.038, 9.056, 11.384], [0.203, 8.603, 0.711], [7.196, 6.102, 1.156]]}}, "run_times": ["melt and quench on the learned potential PET-MAD-S 1.6 (with VASP's single points, to correct its pressure), 6 runs (100 to 102 atoms): 4,518 to 6,684 s each on 4 vCPUs (AMD EPYC, Intel Xeon).", "r²SCAN+rVV10 relaxation in VASP, 6 runs (100 to 102 atoms): 471 to 1,527 s each on 16 vCPUs (AMD EPYC, Intel Xeon).", "r²SCAN response to a field in VASP, 4 runs (100 to 102 atoms): 878 to 2,119 s each on 16 vCPUs (AMD EPYC, Intel Xeon).", "r²SCAN+rVV10 force constants in VASP, 4 runs (100 to 102 atoms): 1,044 to 1,245 s each on 16 vCPUs (AMD EPYC, Intel Xeon).", "r²SCAN+rVV10 elastic constants in VASP, 6 runs (100 to 102 atoms): 1,814 to 2,762 s each on 16 vCPUs (AMD EPYC, Intel Xeon).", "HSE06 levels in VASP, 4 runs (100 to 102 atoms): 152 to 228 s each on 16 vCPUs (AMD EPYC, Intel Xeon).", "r²SCAN optical spectrum in VASP, 4 runs (100 to 102 atoms): 567 to 1,189 s each on 16 vCPUs (AMD EPYC, Intel Xeon).", "r²SCAN response to a field in VASP (again, by damped steps, as the Born charges had missed their sum rule), 3 runs (100 to 102 atoms): 1,461 to 2,928 s each on 16 vCPUs (AMD EPYC, Intel Xeon)."]}